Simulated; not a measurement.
{"formula": "Ca4CuAu", "space_group": "C2/c", "property": "optical response and colour of a metal", "method": {"name": "r²SCAN", "program": "dft", "known_error": "In our tests on 21 metals, its reflectance near 633 nm missed the measured one by 4 percentage points in the median, but by 19 to 28 in copper, TiN and AuAl₂, and in an earlier test by 38 in VN."}, "notes": ["The spectrum is that of independent particles, without local fields or spin–orbit coupling. The free electrons' damping isn't calculated, but taken as 0.1 eV. The transitions between bands are smeared by 0.1 eV, and their lifetimes, which would smooth peaks and dips, are left out.", "A reflectance is a flat surface's at normal incidence, and the colour is that of its mirror reflection in daylight. They and ε are means over polarisations. The film is free-standing and has that mean ε, and the sunlight is AM1.5G. The sphere is far smaller than the wavelength, and a value for a range is a mean over photon energy.", "The lowest plasmon is taken as the first energy at which ε₁ rises through zero with an ε₂ under 2, or under 5 if that zero is sharp. The strongest peak of energy loss can lie far higher. Over 8 eV ε₁ often grazes zero, so the plasmon can be many eV wide, and another zero could have counted. Its energy hasn't been tested against measurement."], "values": {"unscreened_plasma_energy_of_free_electrons_eV": 3.09, "least_unscreened_plasma_energy_over_polarisations_eV": 2.88, "polarisation_of_plasmon_and_onset": "in the direction in which the crystal conducts best", "lowest_plasmon_eV": 10.02, "interband_onset_eV": null, "reflectance_percent": {"450 nm": 59, "550 nm": 68, "633 nm": 67, "650 nm": 68}, "permittivity_at_633_nm": {"ε1": -8.9, "ε2": 8.3}, "interband_ε2": {"0.5 eV": 83, "0.75 eV": 51, "1 eV": 30, "1.25 eV": 18, "1.5 eV": 12, "2 eV": 7.8, "3 eV": 2.5, "5 eV": 3.5}, "plasmonic_quality_−ε1/ε2_at_633_nm": 1.1, "colour_CIELAB": {"L*": 86, "a*": -2, "b*": 7, "C*": 7}, "sunlight_absorbed_by_an_opaque_piece_percent": 31, "daylight_through_a_10_nm_film_percent": 50, "width_of_hyperbolic_range_eV": 0.0, "absorption_of_a_small_sphere_in_water_um2_per_um3": {"400 to 700 nm": 55, "700 to 1350 nm": 6.0}, "mean_interband_ε2_from_800_to_2500_nm": 35}, "structure": {"cell": {"a": 8.6, "b": 12.587, "c": 6.811, "beta": 105.54}, "sites": [["Ca", "8f", 0.0966, 0.1797, 0.0323], ["Ca", "8f", 0.1913, 0.4287, 0.4471], ["Cu", "4e", 0, 0.9999, 0.25], ["Au", "4e", 0, 0.6293, 0.25]], "relaxed_in": "r²SCAN", "starting_structure": "a calculated one from the Alexandria database"}, "ground_state": {"method": "r²SCAN", "program": "dft", "energy_above_hull_meV_per_atom": 78, "magnetic_order": "none"}, "notes_on_the_results": {"notes": ["The free electrons' plasma energy is 3.09 eV (3.4 at 9° from a, 3.0 nearly perpendicular to the ab plane and 2.9 along b). The plasmon is given for light polarised in the direction in which the crystal conducts best. That polarisation's ε₁ first rises through zero at 4.08 eV, but with an ε₂ of 2.9 that is too damped to count as a plasmon. With such a loss a zero counts only if its width is under a fifth of its energy, and this one's width is 2.68 eV. The lowest zero that is sharp, or has little loss, is the plasmon at 10.02 eV.", "Up to 8 eV, the mean ε₂ of the transitions between bands has a local peak of 3.8 at 5.3 eV. For light polarised in the direction in which the crystal conducts best, the ε₂ of the transitions between bands is already over 1 at 0.3 eV, the lowest energy that is looked at, so no onset is given. A clear window, in which it stays under 1 just above the plasmon, is looked for only where the plasmon lies under 5 eV.", "At 633 nm, depending on the polarisation, the reflectance runs from 66 to 70%, a contrast of 4 points.", "Between 0.5 and 5 eV, a small sphere of it in water absorbs with its most prominent peak at 2.92 eV, where its cross-section for each volume is 110 μm² per μm³ and ε is −3.6 + 2.4i for the polarisation that absorbs most. The sphere's plasmon needs ε₁ near −3.5 and a small ε₂.", "From 5.27 eV to 5.78 eV, ε₁ is negative for one polarisation and positive for another, and that is the widest of several such stretches. But to count as hyperbolic it has to be larger in size than ε₂ in both, and no such range is 0.05 eV wide. Within that stretch it comes nearest at 5.43 eV, where ε is −0.28 + 3.3i perpendicular to the bc plane and 0.32 + 3.8i along c."]}, "run_times": {"this_property": ["r²SCAN single point with independent-particle optics (12 atoms, 200 k-points, 100-point k-mesh for the optics, 218 bands, k·p interpolation between the k-points): 90 s on 16 vCPUs (Intel Xeon)."]}}